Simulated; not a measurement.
{"formula": "TaRuSi", "space_group": "P-62m", "property": "optical response and colour of a metal", "method": {"name": "r²SCAN", "program": "dft", "known_error": "In our tests on 21 metals, its reflectance near 633 nm missed the measured one by 4 percentage points in the median, but by 19 to 28 in copper, TiN and AuAl₂, and in an earlier test by 38 in VN."}, "notes": ["The spectrum is that of independent particles, without local fields or spin–orbit coupling. The free electrons' damping isn't calculated, but taken as 0.1 eV. The transitions between bands are smeared by 0.1 eV, and their lifetimes, which would smooth peaks and dips, are left out.", "A reflectance is a flat surface's at normal incidence, and the colour is that of its mirror reflection in daylight. They and ε are means over polarisations. The film is free-standing and has that mean ε, and the sunlight is AM1.5G. The sphere is far smaller than the wavelength, and a value for a range is a mean over photon energy.", "The lowest plasmon is taken as the first energy at which ε₁ rises through zero with an ε₂ under 2, or under 5 if that zero is sharp. The strongest peak of energy loss can lie far higher. Over 8 eV ε₁ often grazes zero, so the plasmon can be many eV wide, and another zero could have counted. Its energy hasn't been tested against measurement."], "caution": "The crystal's structure or ground state is in some doubt; see the notes after the results.", "structure": {"cell": {"a": 6.332, "c": 3.777}, "sites": [["Ta", "3f", 0.4231, 0, 0], ["Ru", "3g", 0.7516, 0, 0.5], ["Si", "1a", 0, 0, 0], ["Si", "2d", "1/3", "2/3", 0.5]], "relaxed_in": "r²SCAN", "starting_structure": "a calculated one from the Alexandria database"}, "values": {"unscreened_plasma_energy_of_free_electrons_eV": 2.71, "least_unscreened_plasma_energy_over_polarisations_eV": 2.18, "polarisation_of_plasmon_and_onset": "along c", "lowest_plasmon_eV": 22.54, "interband_onset_eV": null, "reflectance_percent": {"450 nm": 56, "550 nm": 57, "633 nm": 55, "650 nm": 55}, "permittivity_at_633_nm": {"ε1": 12, "ε2": 28}, "interband_ε2": {"0.5 eV": 49, "0.75 eV": 53, "1 eV": 28, "1.25 eV": 29, "1.5 eV": 23, "2 eV": 28, "3 eV": 19, "5 eV": 9.4}, "colour_CIELAB": {"L*": 80, "a*": -3, "b*": 1, "C*": 3}, "sunlight_absorbed_by_an_opaque_piece_percent": 44, "daylight_through_a_10_nm_film_percent": 14, "width_of_hyperbolic_range_eV": 0.0, "absorption_of_a_small_sphere_in_water_um2_per_um3": {"400 to 700 nm": 9.9, "700 to 1350 nm": 3.8}, "mean_interband_ε2_from_800_to_2500_nm": 36}, "ground_state": {"method": "r²SCAN", "program": "dft", "energy_above_hull_meV_per_atom": 31, "magnetic_order": "none"}, "notes_on_the_results": {"notes": ["The free electrons' plasma energy is 2.71 eV (2.2 across c and 3.5 along c). The plasmon is given for light polarised along c, where the crystal conducts best. That polarisation's ε₁ first rises through zero at 0.66 eV, but with an ε₂ of 34 that is too damped to count as a plasmon. The lowest zero that is sharp, or has little loss, is the plasmon at 22.54 eV.", "Up to 8 eV, the mean ε₂ of the transitions between bands has local peaks of 62 at 0.6 eV and 32 at 2.4 eV. For light polarised along c, the ε₂ of the transitions between bands is already over 1 at 0.3 eV, the lowest energy that is looked at, so no onset is given. A clear window, in which it stays under 1 just above the plasmon, is looked for only where the plasmon lies under 5 eV.", "The absorption of a small sphere of it in water has no strong, clear peak between 0.5 and 5 eV, but rises to 49 μm² per μm³ by 5 eV. The sphere's plasmon needs ε₁ near −3.5 and a small ε₂.", "From 5.04 eV to 5.51 eV, ε₁ is negative for one polarisation and positive for another, and that is the widest of several such stretches. But to count as hyperbolic it has to be larger in size than ε₂ in both, and no such range is 0.05 eV wide. Within that stretch it comes nearest at 5.28 eV, where ε is −1.5 + 9.3i across c and 2.1 + 9.5i along c.", "The remaining notes are on the crystal's structure and ground state.", "The crystal lies 31 meV per atom above another structure of this formula, one built by analogy with a form of TaFeSi, in space group Pnma."]}, "run_times": {"this_property": ["r²SCAN single point with independent-particle optics (9 atoms, 588 k-points, 121 bands, k·p interpolation between the k-points): 53 s on 4 vCPUs (AMD EPYC)."]}}